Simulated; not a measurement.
{"formula": "La6Co13Sn", "space_group": "I4/mcm", "property": "magnetic moments under pressure", "method": {"name": "r²SCAN, from cells of slightly less and more volume with the shape and atoms relaxed, at 0 K", "program": "dft", "known_error": "In our tests of r²SCAN on three strongly magnetic metals, the net moment's fall with pressure was within 12% of the measured one in two of them, but three times too small in YFe₂, and in 29 crystals whose d ln m/d ln V was 1 or more, another meta-GGA found no magnetic order in half, and typically differed by a factor of two in the rest."}, "notes": ["The values leave out spin–orbit coupling.", "The remaining notes are on the crystal's structure and ground state.", "r²SCAN puts the magnetic metals Cr, Fe and Co too low in energy beside many of their compounds, so one that has been made can seem unstable, most of all where that element is among its competing phases.", "r²SCAN can give a metal moments that are too large, or that the real one lacks, and can choose the wrong order."], "structure": {"cell": {"a": 7.942, "c": 24.147}, "sites": [["La", "8f", 0, 0, 0.1031], ["La", "16l", 0.1572, 0.6572, 0.1831], ["Co", "4d", 0, 0.5, 0], ["Co", "16k", 0.0641, 0.2094, 0], ["Co", "16l", 0.1122, 0.6122, 0.4143], ["Co", "16l", 0.1792, 0.6792, 0.0546], ["Sn", "4a", 0, 0, 0.25]], "relaxed_in": "r²SCAN", "starting_structure": "a calculated one from the Materials Project"}, "values": {"log_moment_slope_with_log_volume": 0.51, "hydrostatic_bulk_modulus_GPa": 76.7}, "ground_state": {"method": "r²SCAN", "program": "dft", "energy_above_hull_meV_per_atom": 11, "magnetic_order": "ferromagnetic"}, "notes_on_the_results": {"notes": ["With 2% less and more volume (steps of 0.02 in ln V), and the shape and atoms relaxed, in the same magnetic order, the pressure changes by +1.60 and −1.46 GPa, which is a bulk modulus of 76.7 GPa. Each 1% of volume changes a by 0.24% and c by 0.52%.", "The integral of the spin density's size, which is 1.48 μB per atom, changes by −1.06% when squeezed and by +0.96% when stretched, so d ln m/d ln V is 0.51. The net moment changes by −0.188 and +0.146 μB per formula unit."]}, "run_times": {"this_property": ["r²SCAN relaxation in a fixed cell, 7 runs (40 atoms, 147 k-points, spin-polarised): from 1.9 min to 4.5 min (both of those: 3 steps) on 16 vCPUs, summing to 20 min."]}}